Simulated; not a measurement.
{"formula": "Gd6C3Cl5", "space_group": "C2/m", "property": "Bader charges", "method": {"name": "r²SCAN, with Bader's analysis of the density", "program": "our DFT code", "known_error": "In our tests on over 100 crystals, our DFT code's and VASP's mean charges of an element differed by 0.01 e in the median, and by about 0.3 e at most, in perchlorates, where our DFT code's match a calculation with all the electrons."}, "notes": ["Sites are numbered by element in the order of the structure's list, and are given only where an element's atoms differ by 0.05 e or more.", "A Bader charge is not an oxidation state: in a salt it's usually smaller, and in an alloy it also counts how the atoms share the space.", "Our own script averages the atoms' charges, and gives any maximum of the density on a bond between two like atoms of a non-metal or metalloid to those atoms.", "Electrons between the atoms, as in an electride, count as an atom's unless the density has a maximum there.", "The remaining notes are on the crystal's structure and ground state.", "Without a U, r²SCAN can turn an insulating oxide or halide with moments into a metal.", "r²SCAN can choose the wrong magnetic order in a metal."], "caution": "The crystal's structure or ground state is in some doubt; see the notes after the results.", "values": {"mean_charges_e": {"Gd": 1.73, "C": -2.16, "Cl": -0.78}, "charges_of_unlike_sites_e": {"Gd1": 1.77, "Gd2": 1.68, "Gd3": 1.74, "Cl1": -0.8, "Cl2": -0.75, "Cl3": -0.8}, "mean_basin_volumes_Å3": {"Gd": 16.9, "C": 19.8, "Cl": 29.5}}, "structure": {"cell": {"a": 16.5, "b": 3.696, "c": 12.822, "beta": 127.56}, "sites": [["Gd", "4i", 0.072, 0, 0.7176], ["Gd", "4i", 0.1819, 0, 0.0439], ["Gd", "4i", 0.4556, 0, 0.8405], ["C", "2a", 0, 0, 0], ["C", "4i", 0.3761, 0, 0.1277], ["Cl", "2d", 0, 0.5, 0.5], ["Cl", "4i", 0.1242, 0, 0.3696], ["Cl", "4i", 0.2496, 0, 0.7445]], "relaxed_in": "r²SCAN", "starting_structure": "a measured one from the Crystallography Open Database"}, "ground_state": {"method": "r²SCAN", "program": "our DFT code", "energy_above_hull_meV_per_atom": 0, "magnetic_order": "antiferromagnetic", "kind_of_order_is_decided_in_this_method": false}, "notes_on_the_results": {"notes": ["The remaining notes are on the crystal's structure and ground state.", "The magnetic order is undecided, since the lowest states are too close to rank with confidence."]}, "run_times": {"this_property": ["Our DFT code, r²SCAN single point with Bader charges (28 atoms, 160 k-points, spin-polarised): 5.5 min on 16 vCPUs (AMD EPYC)."]}}